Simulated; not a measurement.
{"formula": "Ca2Ge2Bi", "space_group": "Cmmm", "property": "optical response and colour of a metal", "method": {"name": "r²SCAN+rVV10", "program": "dft", "known_error": "In our tests on 21 metals, its reflectance near 633 nm missed the measured one by 4 percentage points in the median, but by 19 to 28 in copper, TiN and AuAl₂, and in an earlier test by 38 in VN."}, "notes": ["The spectrum is that of independent particles, without local fields or spin–orbit coupling. The free electrons' damping isn't calculated, but taken as 0.1 eV. The transitions between bands are smeared by 0.1 eV, and their lifetimes, which would smooth peaks and dips, are left out.", "A reflectance is a flat surface's at normal incidence, and the colour is that of its mirror reflection in daylight. They and ε are means over polarisations. The film is free-standing and has that mean ε, and the sunlight is AM1.5G. The sphere is far smaller than the wavelength, and a value for a range is a mean over photon energy. The dip is the lowest clear local minimum from 390 to 750 nm, and its place is only rough.", "The lowest plasmon is taken as the first energy at which ε₁ rises through zero with an ε₂ under 2, or under 5 if that zero is sharp. The strongest peak of energy loss can lie far higher. Over 8 eV ε₁ often grazes zero, so the plasmon can be many eV wide, and another zero could have counted. Its energy hasn't been tested against measurement."], "structure": {"cell": {"a": 3.994, "b": 14.809, "c": 4.331}, "sites": [["Ca", "4i", 0, 0.1329, 0], ["Ge", "4j", 0, 0.3003, 0.5], ["Bi", "2c", 0.5, 0, 0.5]], "relaxed_in": "r²SCAN+rVV10", "starting_structure": "a calculated one from the Alexandria database"}, "values": {"unscreened_plasma_energy_of_free_electrons_eV": 4.37, "least_unscreened_plasma_energy_over_polarisations_eV": 4.11, "polarisation_of_plasmon_and_onset": "along a", "lowest_plasmon_eV": 13.64, "interband_onset_eV": null, "reflectance_percent": {"450 nm": 48, "550 nm": 40, "633 nm": 36, "650 nm": 35}, "permittivity_at_633_nm": {"ε1": 3.9, "ε2": 12}, "dip_in_reflectance": {"wavelength_nm": 700, "reflectance_percent": 34}, "interband_ε2": {"0.5 eV": 30, "0.75 eV": 19, "1 eV": 15, "1.25 eV": 13, "1.5 eV": 12, "2 eV": 12, "3 eV": 14, "5 eV": 6.8}, "colour_CIELAB": {"L*": 69, "a*": -2, "b*": -9, "C*": 9}, "sunlight_absorbed_by_an_opaque_piece_percent": 50, "daylight_through_a_10_nm_film_percent": 33, "width_of_hyperbolic_range_eV": 0.0, "absorption_of_a_small_sphere_in_water_um2_per_um3": {"400 to 700 nm": 11, "700 to 1350 nm": 13}, "mean_interband_ε2_from_800_to_2500_nm": 17}, "ground_state": {"method": "r²SCAN+rVV10", "program": "dft", "energy_above_hull_meV_per_atom": 63, "magnetic_order": "none"}, "notes_on_the_results": {"notes": ["The free electrons' plasma energy is 4.37 eV (4.7 along a, 4.3 along b and 4.1 along c). The plasmon is given for light polarised along a, where the crystal conducts best. That polarisation's ε₁ first rises through zero at 1.42 eV, but with an ε₂ of 7.3 that is too damped to count as a plasmon. The lowest zero that is sharp, or has little loss, is the plasmon at 13.64 eV.", "Up to 8 eV, the mean ε₂ of the transitions between bands has a local peak of 16 at 2.7 eV. For light polarised along a, the ε₂ of the transitions between bands is already over 1 at 0.3 eV, the lowest energy that is looked at, so no onset is given. A clear window, in which it stays under 1 just above the plasmon, is looked for only where the plasmon lies under 5 eV.", "At 633 nm, by axis, ε is 6.8 + 8.0i along a, 0.27 + 26i along b and 4.5 + 2.7i along c. Depending on the polarisation, it reflects 32% along a, 58% along b and 17% along c, a contrast of 41 points.", "Between 0.5 and 5 eV, a small sphere of it in water absorbs with its most prominent peak at 1.40 eV, where its cross-section for each volume is 18 μm² per μm³ and ε is −2.2 + 4.3i for the polarisation that absorbs most. By 5 eV that cross-section has risen further, to 79. The sphere's plasmon needs ε₁ near −3.5 and a small ε₂.", "From 2.00 eV to 4.75 eV, ε₁ is negative for one polarisation and positive for another, and that is the widest of several such stretches. But to count as hyperbolic it has to be larger in size than ε₂ in both, and no such range is 0.05 eV wide. Within that stretch it comes nearest at 3.60 eV, where ε is −1.2 + 18i along a, −12 + 10i along b and 5.4 + 7.8i along c."]}, "run_times": {"this_property": ["r²SCAN+rVV10 single point with independent-particle optics (5 atoms, 450 k-points, 225-point k-mesh for the optics, 79 bands, k·p interpolation between the k-points): 45 s on 4 vCPUs (AMD EPYC)."]}}